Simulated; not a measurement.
{"formula": "CrAsS3", "space_group": "Pnma", "property": "altermagnetism and spin splitting", "method": {"name": "r²SCAN+rVV10", "program": "dft", "known_error": "Its classing of a given order agreed with a second analysis for all 137 antiferromagnets in our tests, so it is as sure as the calculated order and structure."}, "notes": ["These values belong to the calculated collinear order, which may well not be the real one, and another order would have others.", "In the calculated order, spins are opposed in all of the Cr–Cr pairs at 3.28 Å and in none at 3.48 Å. The real crystal's pattern can be another.", "The remaining notes are on the crystal's structure and ground state.", "Without a U, the gap in r²SCAN+rVV10 of a compound with moments on an open d shell can be several times too narrow.", "r²SCAN+rVV10 can choose the wrong magnetic order, or give one to a crystal that really has none."], "caution": "The crystal's structure or ground state is in some doubt; see the notes after the results.", "values": {"is_altermagnet": false, "largest_spin_moment_within_a_sphere_μB": 2.62, "best_other_order_less_best_altermagnet_meV_per_magnetic_atom": -2.1}, "structure": {"cell": {"a": 8.727, "b": 3.484, "c": 12.791}, "sites": [["Cr", "4c", 0.1461, 0.25, 0.0436], ["As", "4c", 0.05, 0.25, 0.6484], ["S", "4c", 0.006, 0.25, 0.887], ["S", "4c", 0.1729, 0.25, 0.4882], ["S", "4c", 0.2898, 0.25, 0.2061]], "relaxed_in": "r²SCAN+rVV10", "starting_structure": "a calculated one from the Alexandria database"}, "ground_state": {"method": "r²SCAN+rVV10", "program": "dft", "energy_above_hull_meV_per_atom": 2, "magnetic_order": "antiferromagnetic", "kind_of_order_is_decided_in_this_method": false}, "notes_on_the_results": {"notes": ["It isn't an altermagnet, since an inversion takes one spin's atoms to the other's, which makes the two spins' bands the same at every k-point. Of the orders that were searched, the best altermagnet lies 2.1 meV per Cr higher. That compares the best order of each sort on the structure and k-points of the search's rougher runs, and so leaves out what each gains by relaxing.", "The remaining notes are on the crystal's structure and ground state.", "Against the structure on which the magnetic orders were first compared, the lowest one's relaxation strains the crystal by up to 2.1% and shifts atoms by up to 0.07 Å."]}}